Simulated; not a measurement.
{"step": "Si–H + NH₃ → Si–NH₂ + H₂", "site": "a dangling bond on Si, backed by two N and one O", "place": "1.9 Å into the amorphous Si₄O₅N₂ from interface 1, Si(001) under Si₄O₅N₂", "stack": "Si₄O₅N₂ on Si(001)", "series": ["a molecule that takes the H off one passivated site (at H150, a dangling bond on Si, backed by two N and one O) in a stack of Si₄O₅N₂ on Si(001), by the molecule", "the step X–H + NH₃ → X–NH₂ + H₂ (X is the site's own atom), at the dangling bonds in a stack of Si₄O₅N₂ on Si(001)"], "model": "The clean cell has 236 atoms and is 11.5 × 11.5 Å in the plane. It repeats 18 Å of Si and 11 Å of amorphous Si₄O₅N₂, with no vacuum. In the plane the Si has r²SCAN's lattice constant (a = 5.444 Å). The film is one small, fully bonded network of about 2.4 g/cm³, which stands in for the glass. The channel's atoms with one, two and three bonds to O or N number 4, 4 and 1 at interface 1, and 4, 5 and 3 at interface 2. The cell is one of 48 networks that were annealed by switching bonds under a model of springs, with six H atoms on chosen sorts of site. The learned potential PET-MAD relaxed the lowest, and r²SCAN chose among eight for a low energy, a clean gap, a small field in the channel and a usual density. The cell was aged until 47 anneals and pushes with PET-MAD proposed nothing that r²SCAN put 0.01 eV lower. r²SCAN then relaxed its atoms and its period. A real interface has many local structures, and this is only one.", "method": "Plane-wave PAW DFT in our DFT code, with waves that fade out about a cutoff of 510 eV and end at 561, the one k-point (¼, ¼, ¼) and 0.01 eV of Gaussian smearing. A model of springs sketched routes for this step, with its possible partners and the sides from which they meet. PET-MAD and another learned potential followed those, and proposed 5 routes. The meta-GGA r²SCAN took a single point at each one's top, and relaxed the ends of the lowest 4, with all atoms free in a fixed lattice. It ran a climbing-image nudged elastic band of five inner images on 2 of them, and the one with about the lowest top is given, with a preference for the named bonds and for low ends. The screened hybrid HSE06 then relaxed that route's ends and band again. The values in the double range-separated hybrid HISS are single points on HSE06's structures. The values in r²SCAN+rVV10 and the GGA RPBE are single points on r²SCAN's structures. The periodic images of each stage's fitted dipole are removed by this study's own model of layered dielectrics. Every functional's start, top and end were solved with a search for lower electronic states. This is one step at one site of one model, and another mechanism can be lower. The energies have no vibrations, tunnelling or temperature.", "known_errors": "Against 10 measured activation energies of H₂'s reaction with dangling bonds and of the H's loss, with zero-point terms, HSE06 was 0.35 eV off on average (16% of their size). That missed our marks, but beat predicting no change between like cases. The others' mean misses were: HISS 0.36 eV (17%), r²SCAN 0.39 eV (18%). At the Si and Ge of a channel, its barriers counted from H₂ in the gas were on average 0.33 eV too low (21%), and its energies to free an H atom 0.48 eV too high (18%). Some of the measured barriers count from H₂ dissolved in the oxide, which could move that first error by 0.1 eV (6%) either way. Those are all in Si, SiGe, SiC or SiO₂, and no other material's, passivant's or step's energy was checked. In 162 cases drawn at random, a wider search from another seed found a top over 0.1 eV lower in r²SCAN for 11, by up to 1.05 eV (65% of its barrier). In 124 cases, VASP's r²SCAN barrier on the same structures differed by 0.01 eV on average (0.9%).", "notes": ["In HSE06 and r²SCAN the program warned that an end may lie above its minimum, which would make the barrier from it too low.", "In HSE06 the path passes a well of at least 1.06 eV, so it is more than one step, and only one of its tops was climbed.", "In HSE06 the path dips at least 1.06 eV under its start on that side of the top, so the barrier from that dip is higher.", "In r²SCAN the path passes a well of at least 0.28 eV, so it is more than one step, and only one of its tops was climbed.", "In r²SCAN the path dips at least 0.28 eV under its start on that side of the top, so the barrier from that dip is higher."], "conventions": "The reaction energy is the end's less the start's. Each is this route's own local minimum, with the reactants or the products side by side, and their lowest form can lie well under it. Atoms keep their numbers in the clean stack, but for added ones and the site's own H, which follow those, and z runs across the layers. Each near atom is given in one periodic image, so a bond may cross the cell's edge. An IAO charge is an atom's charge in our DFT code's intrinsic atomic orbitals.", "bonds_in_HSE06": {"broken": ["Si149–H237", "N238–H241"], "formed": ["Si149–N238", "H237–H241"]}, "barrier_eV": {"HSE06": 2.38, "HISS": 2.53, "r²SCAN": 2.43, "r²SCAN+rVV10": 2.44, "RPBE": 2.35}, "reverse_barrier_eV": {"HSE06": 2.51, "HISS": 2.66, "r²SCAN": 2.55, "r²SCAN+rVV10": 2.55, "RPBE": 2.57}, "reaction_energy_eV": {"HSE06": -0.14, "HISS": -0.14, "r²SCAN": -0.13, "r²SCAN+rVV10": -0.12, "RPBE": -0.21}, "eV over the neutral passivated site alone and NH₃ in the gas": {"start": {"HSE06": 0.0, "HISS": -0.08, "r²SCAN": -0.24, "r²SCAN+rVV10": -0.5, "RPBE": 0.44}, "top": {"HSE06": 2.38, "HISS": 2.45, "r²SCAN": 2.18, "r²SCAN+rVV10": 1.94, "RPBE": 2.79}, "end": {"HSE06": -0.14, "HISS": -0.22, "r²SCAN": -0.37, "r²SCAN+rVV10": -0.61, "RPBE": 0.22}}, "agreement_of_the_functionals": {"spread_of_the_barrier": "0.18 eV, or 8% of HSE06's barrier", "all_give_the_reaction_energy_one_sign": true}, "paths": {"HSE06": {"distance_along_it_angstrom": [0.0, 5.72, 9.56, 13.41, 13.79, 18.34, 23.11], "uncorrected_energy_eV": [0.0, -0.14, -1.06, 0.12, 0.14, 2.38, -0.14], "lengths_angstrom": {"Si149–H237": [1.46, 1.47, 1.47, 1.45, 1.45, 1.74, 4.04], "Si149–N238": [3.61, 4.7, 4.89, 3.68, 3.63, 1.83, 1.68], "H237–H241": [2.79, 3.49, 3.87, 3.3, 3.21, 1.04, 0.75], "N238–H241": [1.01, 1.01, 1.02, 1.01, 1.01, 1.26, 3.22]}}, "r²SCAN": {"distance_along_it_angstrom": [0.0, 5.27, 8.59, 11.54, 13.99, 18.08, 22.76], "uncorrected_energy_eV": [0.0, -0.05, -0.28, 0.19, 0.55, 2.43, -0.13], "lengths_angstrom": {"Si149–H237": [1.46, 1.46, 1.47, 1.46, 1.44, 1.76, 4.0], "Si149–N238": [3.63, 4.49, 4.59, 3.87, 3.41, 1.83, 1.68], "H237–H241": [2.85, 2.86, 3.8, 3.59, 2.87, 1.04, 0.74], "N238–H241": [1.01, 1.01, 1.02, 1.01, 1.01, 1.26, 3.22]}}}, "hydrogen's_vibrations_in_r²SCAN": {"moving_atoms_with_all_others_held": ["H237", "H241"], "harmonic_modes_per_cm": {"start": [817, 859, 980, 1243, 2287, 3416], "top": ["1309i", 659, 976, 1417, 1829, 1851], "end": [110, 179, 286, 330, 390, 4392]}, "zero_point_energy_to_add_eV": {"barrier": {"H": -0.178, "D": -0.126}, "reverse_barrier": {"H": 0.065, "D": 0.046}, "reaction_energy": {"H": -0.243, "D": -0.172}}}, "rates": {"about": "Estimates as (kT/h) exp(−barrier/kT), with any zero-point term above, and with no entropy or tunnelling. They are for atoms that already lie as at that end, so the supply of a reactant isn't in them. A barrier under 0.15 eV has none, nor has a path with no top between its ends, or an end that is held or that lies over a dip. The isotope ratio is from the harmonic partition functions of the modes above. An error of 0.1 eV is a factor of 18 at 125 °C, and of 6 at 400 °C.", "reverse at 125 °C": {"log10_per_second": {"HSE06": -19.7, "HISS": -21.6, "r²SCAN": -20.2, "r²SCAN+rVV10": -20.2, "RPBE": -20.4}, "spread_in_decades": 1.9, "rate_over_that_with_D_for_every_moving_H": 1.5}, "reverse at 400 °C": {"log10_per_second": {"HSE06": -6.1, "HISS": -7.3, "r²SCAN": -6.4, "r²SCAN+rVV10": -6.4, "RPBE": -6.6}, "spread_in_decades": 1.2, "rate_over_that_with_D_for_every_moving_H": 1.8}}, "electrons_in_HSE06": {"gap of Si, eV": 1.13, "start": {"iao_charges": {"H237": -0.15, "N238": -0.88, "H239": 0.29, "H240": 0.29, "H241": 0.29, "Si149": 1.37}}, "top": {"iao_charges": {"H237": -0.25, "N238": -0.86, "H239": 0.32, "H240": 0.32, "H241": 0.25, "Si149": 1.51}}, "end": {"iao_charges": {"H237": 0.01, "N238": -0.96, "H239": 0.31, "H240": 0.32, "H241": -0.01, "Si149": 1.59}, "localised orbitals over the valence edge of Si": [{"eV": -2.27, "spin": "both", "filling": 1.0, "largest_shares": {"N238": 0.21}}]}}, "ends_in_HSE06": {"start": [{"atom": "H237", "bonds_angstrom": {"Si149": 1.465}}, {"atom": "N238", "bonds_angstrom": {"H239": 1.009, "H240": 1.011, "H241": 1.012}, "bond_angles_degrees": [106.0, 106.0, 106.9]}, {"atom": "H239", "bonds_angstrom": {"N238": 1.009}}, {"atom": "H240", "bonds_angstrom": {"N238": 1.011}}, {"atom": "H241", "bonds_angstrom": {"N238": 1.012}}, {"atom": "Si149", "bonds_angstrom": {"H237": 1.465, "O197": 1.624, "N126": 1.732, "N128": 1.771}, "bond_angles_degrees": [104.3, 108.2, 108.2, 108.5, 109.3, 118.0]}], "end": [{"atom": "H237", "bonds_angstrom": {"H241": 0.745}}, {"atom": "N238", "bonds_angstrom": {"H239": 1.0, "H240": 1.007, "Si149": 1.678}, "bond_angles_degrees": [110.8, 116.4, 128.4]}, {"atom": "H239", "bonds_angstrom": {"N238": 1.0}}, {"atom": "H240", "bonds_angstrom": {"N238": 1.007}}, {"atom": "H241", "bonds_angstrom": {"H237": 0.745}}, {"atom": "Si149", "bonds_angstrom": {"O197": 1.624, "N238": 1.678, "N126": 1.756, "N128": 1.779}, "bond_angles_degrees": [100.3, 104.3, 104.3, 110.6, 118.6, 119.4]}]}, "near_atoms_in_HSE06_angstrom": {"start": {"H241": [-1.11, -0.72, -0.9], "H237": [0.45, 1.14, 0.48], "N238": [-1.86, -0.05, -0.78], "Si149": [1.45, 1.35, -0.57], "H240": [-2.31, -0.29, 0.1], "H239": [-1.43, 0.85, -0.64], "O197": [0.61, 1.24, -1.95], "N128": [2.77, 0.19, -0.31], "O205": [0.33, -1.8, -2.11], "O196": [2.37, 0.95, 2.12], "N126": [2.1, 2.95, -0.43], "O190": [-0.09, 1.69, 2.93], "Si179": [3.3, -0.09, 1.3], "Si111": [0.08, 1.05, -3.5], "O223": [-2.3, 2.94, -0.85], "Si161": [1.5, 2.07, 2.88], "N132": [-2.25, -3.22, 0.12], "Si114": [-0.08, -1.3, -3.66], "O215": [-0.3, 3.97, 0.37], "Si175": [1.3, 4.01, 0.63], "Si178": [3.98, 0.27, -1.5], "H146": [1.36, -1.37, 3.91], "Si160": [-1.29, 4.22, -0.88], "O206": [-4.38, 1.38, 0.26], "O191": [-4.41, -1.45, 0.52], "Si180": [-3.83, -2.72, -0.42], "Si169": [-3.91, 2.63, -0.75], "Si147": [-1.85, -4.13, 1.62], "Si165": [3.68, 3.2, -1.03], "N131": [4.04, 1.89, -2.04], "N145": [1.39, -0.79, 4.74], "O217": [-1.11, 0.28, 4.94], "O186": [-1.77, -3.7, 3.2], "Si176": [-5.28, -0.03, 0.38]}, "top, those over 0.1 Å from the start": {"H241": [0.0, 0.0, 0.0], "H237": [0.76, -0.53, -0.48], "N238": [-0.24, 1.17, 0.41], "Si149": [1.31, 1.13, -0.57], "H240": [-0.32, 1.25, 1.41], "H239": [-0.98, 1.7, -0.03], "N128": [2.87, 0.26, -0.25], "O205": [0.28, -1.89, -2.2], "N126": [2.0, 2.8, -0.38], "O190": [-0.05, 1.66, 3.05], "Si165": [3.57, 3.15, -0.99]}, "end, those over 0.1 Å from the start": {"H241": [-0.64, -1.45, 2.49], "H237": [-0.41, -1.43, 1.78], "N238": [0.08, 0.82, 0.32], "H240": [-0.83, 1.12, -0.01], "H239": [0.04, 0.62, 1.3], "O197": [0.72, 1.32, -2.08]}}, "other_routes_in_r²SCAN": ["Its top lies 0.25 eV under the given one's, and in it Si147–N238 also breaks."], "run_times": ["r²SCAN relaxation in our DFT code (236 atoms): 60 s on 16 vCPUs (AMD EPYC).", "r²SCAN single point with a search for lower states in our DFT code (236 atoms): 93 s on 16 vCPUs (AMD EPYC).", "sketches of the reaction's routes from a model of springs: 5 s on 2 vCPUs (Intel Xeon).", "searches for saddles and their ends with a learned potential, and not DFT (240 atoms): 122 s on one shared H100.", "r²SCAN single point in our DFT code, 5 runs (240 atoms): 37 to 275 s each on 16 vCPUs (AMD EPYC, Intel Xeon).", "r²SCAN relaxation of a reaction's end in our DFT code, 8 runs (240 atoms): 98 to 539 s each on 16 vCPUs (AMD EPYC, Intel Xeon, Intel Xeon 6975P-C).", "search of the reaction's routes with the learned potential PET-MAD (240 atoms): 1,330 s on 16 vCPUs (AMD EPYC).", "r²SCAN elastic band in our DFT code, 2 runs (240 atoms): 1,760 to 6,190 s each on 16 vCPUs (AMD EPYC, Intel Xeon).", "r²SCAN relaxation of a reaction's end in our DFT code, 2 runs (240 atoms): 13 s each on one H100.", "r²SCAN single point with a search for lower states in our DFT code, 3 runs (240 atoms): 17 to 20 s each on one H100.", "HSE06 relaxation in our DFT code (236 atoms): 245 s on 16 vCPUs (AMD EPYC).", "HSE06 single point with a search for lower states in our DFT code (236 atoms): 29 s on one H200.", "HSE06 relaxation of a reaction's end in our DFT code, 2 runs (240 atoms): 15 to 19 s each on one H100.", "HSE06 elastic band in our DFT code (240 atoms): 242 s on one H100.", "HSE06 single point with a search for lower states in our DFT code, 3 runs (240 atoms): 31 to 34 s each on one H100.", "HISS single point with a search for lower states in our DFT code, 3 runs (240 atoms): 52 to 58 s each on one H100.", "HISS single point with a search for lower states in our DFT code (236 atoms): 48 s on one H200.", "RPBE single point with a search for lower states in our DFT code, 3 runs (240 atoms): 11 s each on one H100.", "RPBE single point with a search for lower states in our DFT code (236 atoms): 75 s on 16 vCPUs (AMD EPYC).", "r²SCAN+rVV10 single point with a search for lower states in our DFT code, 3 runs (240 atoms): 11 s each on one H100.", "r²SCAN+rVV10 single point with a search for lower states in our DFT code (236 atoms): 316 s on 16 vCPUs (Intel Xeon).", "r²SCAN displacements of hydrogen in our DFT code, 3 runs (240 atoms): 327 to 965 s each on 16 vCPUs (AMD EPYC, Intel Xeon)."]}